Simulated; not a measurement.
{"formula": "Cs2KNbPo4", "space_group": "I-42m", "property": "effective masses", "method": {"name": "r²SCAN+rVV10 without spin–orbit coupling or phonons, as the bare bands' conductivity masses, averaged over each edge's carriers at 300 K", "program": "The DFT code and BoltzTraP2 26.3.1", "known_error": "Without spin–orbit coupling, masses in compounds of Tl, Pb, Bi, Po or At can be far off, and in our tests on two lead chalcogenides were about four times the measured ones or more."}, "notes": ["A carrier's mass is the harmonic mean over directions.", "The distance to the next band is the least at one k-point, among the states within 0.1 eV of the edge.", "Spin–orbit coupling on its heavy atoms can change the masses markedly.", "Spin–orbit coupling splits a degenerate valence top, and can make the holes' density-of-states mass lighter.", "Coordinates of k are in the reciprocal axes of the conventional cell.", "The remaining notes are on the crystal's structure and ground state.", "Nearly all the compounds of Po from which the hull is built are copies of like elements' compounds, so a missing competing phase is likelier than usual.", "The ground state's two gaps alone don't show whether spin–orbit coupling has inverted the bands.", "Without spin–orbit coupling, the gap in r²SCAN+rVV10 of a compound of Pb, Bi or Po can be far wider than the real one, as it is in PbTe and Bi₂Te₃.", "With spin–orbit coupling a gap in r²SCAN+rVV10 is usually too narrow, unless the bands are inverted, so it needn't be nearer the real one than the gap without."], "structure": {"cell": {"a": 9.267, "c": 8.529}, "sites": [["Cs", "4c", 0, 0.5, 0], ["K", "2a", 0, 0, 0], ["Nb", "2b", 0, 0, 0.5], ["Po", "8i", 0.1693, 0.1693, 0.3163]], "relaxed_in": "r²SCAN+rVV10", "starting_structure": "a guess, made by putting other elements into another crystal's structure, with its cell estimated from like compounds, by learned potentials and a fit to DFT's volumes"}, "values": {"electron_mass_mₑ": 0.88, "electron_masses_by_direction_mₑ": {"in the ab plane": 0.78, "along c": 1.2}, "electron_density_of_states_mass_mₑ": 0.85, "effective_density_of_conduction_states_at_300_K_per_cm3": 2e+19, "conduction_bottom_at": "zone-boundary point k = (1, 0, 0)", "distance_to_the_next_conduction_band_eV": 0.05, "hole_mass_mₑ": 0.84, "hole_masses_by_direction_mₑ": {"in the ab plane": 0.73, "along c": 1.2}, "hole_density_of_states_mass_mₑ": 1.4, "effective_density_of_valence_states_at_300_K_per_cm3": 4.2e+19, "valence_top_at": "zone-boundary point k = (1, 0, 0)", "distance_to_the_next_valence_band_eV": 0.0}, "ground_state": {"method": "r²SCAN+rVV10", "program": "dft", "energy_above_hull_meV_per_atom": 31, "magnetic_order": "none"}, "notes_on_the_results": {"notes": ["Two bands meet at the valence top, to within 5 meV."]}, "run_times": {"this_property": ["r²SCAN+rVV10 single point with band energies (8 atoms, 3×3×3 k-mesh, bands at 27 k-points): 53 s on 4 vCPUs (Intel Xeon).", "r²SCAN+rVV10 single point with band energies, 5 runs (8 atoms, 3×3×3 k-mesh): from 10 s (bands at 61 k-points) to 39 s (bands at 104 k-points) on 16 vCPUs, summing to 2.1 min.", "BoltzTraP2, band interpolation and Boltzmann transport (8 atoms, 5 bands, 296 irreducible k-points): 6 s on 4 vCPUs (AMD EPYC).", "Together these used 38 vCPU-minutes."]}}